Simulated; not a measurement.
{"material": "amorphous Ge₃₂S₃₇Se₃₁", "family": "selector and phase-change alloys", "design": {"base": "Ge", "second": "Se", "second_percent": 31, "third": "S", "third_percent": 37, "fourth": null, "fourth_percent": 0}, "nominal_atomic_percent": {"Ge": 32.0, "S": 37.0, "Se": 31.0}, "method": "One cell of this glass, which learned potentials quenched from the melt and DFT then relaxed. One cell's values scatter about the glass's. The melts were cooled under a load, which was chosen to bring six trial glasses near their measured densities. So fast a quench leaves more disorder than a real glass has, and the composition may really crystallise or unmix. VASP then calculated the cells in r²SCAN+rVV10 at one k-point, without spin. A cell counts as relaxed if no force is over 0.15 eV/Å. A learned potential proposes how the ions follow a strain or a field, and directions in which it slides are pinned. That can leave one cell's modulus a fifth too high. The moduli are Voigt's averages, an upper bound. Neighbours are counted within 0.4 Å of the sum of their covalent radii but not across four-membered rings, and their means are over the atoms. The mean bond length averages each kind of bond's median. The formation energy is from the elements' crystals and molecules, whose runs had their own cutoff and k-meshes, with no correction. The electrons' responses are plain r²SCAN's. The spectrum is of independent electrons on a finer mesh, with the empty bands raised by HSE06's shift. Tauc's line is fitted where α is 100,000 to 400,000 per cm. The index is at 1550 nm, from that spectrum alone. The index leaves out the defects' absorption, below the Tauc gap or under 0.25 eV in r²SCAN. A nearly gapless cell's index can be a fifth from the others'.", "check_against_measurements": {"summary": "Against measurements on chalcogenide films and glasses, this method's mean error, and its root-mean-square error in a change, were: density 3% low and 4% (32 cases, and 1 with no value); Young's modulus 14% low and 20% (32 cases); index 7% high and 11% (18 cases); dielectric constant κ 4% high and 24% (8 cases, and 2 with no value); Tauc gap 22% low and 29% (27 cases). Over amorphous materials of all sorts, they were 1% high and 2% for 50 bond lengths, and 1% high and 13% for 53 coordination numbers. Between like materials the Tauc gap did no better than predicting no change. There were too few cases to judge dielectric constant κ. No formation energy or thermal conductivity was compared.", "properties": {"density": {"bar": "met", "least_change_taken_as_resolved": "10%"}, "Young's modulus": {"bar": "missed, with an error in a change of 20%, against a bar of 13% and 44% for predicting no change", "least_change_taken_as_resolved": "22%"}, "refractive index": {"bar": "missed, with an error in a change of 11%, against a bar of 3.5% and 22% for predicting no change", "least_change_taken_as_resolved": "13%"}, "mean bond length": {"bar": "missed, with an error in a change of 2.7% among films, against a bar of 2% and 22% for predicting no change", "least_change_taken_as_resolved": "4%"}, "mean coordination number": {"bar": "missed, with an error in a change of 13% (15% among films), against a bar of 10% and 69% for predicting no change", "least_change_taken_as_resolved": "17%"}}, "failed": {"Tauc gap, between like materials": "an error in a change of 29%, against a bar of 9% and 24% for predicting no change"}}, "atoms_in_the_cell": {"Ge": 32, "S": 37, "Se": 31}, "density_g_per_cm3": 3.311, "youngs_modulus_gpa": 14.357, "mean_coordination": 2.6, "mean_bond_length_angstrom": 2.297, "formation_energy_ev_per_atom": -0.23, "bulk_modulus_gpa": 10.55, "shear_modulus_gpa": 5.638, "failures": [], "structure_from_the_learned_potential": {"cubic_cell_side_angstrom": 14.399, "positions_angstrom": {"Ge": [[0.881, 6.33, 5.705], [2.061, 11.62, 4.115], [9.454, 5.597, 9.318], [0.861, 2.028, 5.417], [9.594, 0.493, 2.387], [10.643, 12.421, 8.005], [3.756, 11.194, 12.191], [5.47, 3.791, 4.708], [9.666, 1.962, 13.609], [0.635, 12.151, 11.563], [12.161, 4.341, 14.341], [7.817, 8.665, 1.985], [12.653, 0.967, 0.671], [1.907, 2.164, 8.148], [12.319, 5.917, 11.176], [8.184, 2.376, 4.727], [9.267, 13.653, 5.678], [2.714, 9.145, 6.057], [1.465, 0.365, 2.329], [3.214, 4.644, 13.719], [6.925, 4.983, 7.148], [0.862, 7.264, 8.884], [13.8, 9.389, 5.093], [3.374, 2.666, 10.733], [6.962, 10.342, 13.462], [6.633, 1.459, 11.082], [2.408, 4.01, 2.696], [11.908, 12.586, 10.626], [5.362, 7.359, 14.239], [10.48, 8.465, 4.291], [10.924, 6.973, 1.924], [6.419, 12.857, 11.085]], "S": [[8.39, 13.456, 3.626], [11.643, 1.067, 13.097], [11.658, 11.874, 12.725], [0.65, 9.518, 6.938], [5.028, 3.882, 6.911], [7.643, 4.684, 4.918], [5.626, 8.21, 1.887], [1.647, 5.04, 0.931], [4.923, 11.412, 10.332], [14.397, 0.545, 4.029], [4.964, 11.182, 14.057], [10.83, 6.266, 4.047], [8.349, 0.748, 0.546], [11.364, 9.128, 2.35], [8.252, 10.548, 0.866], [8.797, 5.852, 11.406], [9.945, 2.467, 3.404], [12.646, 6.377, 0.696], [6.693, 8.262, 12.687], [0.027, 7.509, 4.014], [8.25, 3.903, 8.499], [13.965, 5.961, 7.395], [10.306, 13.818, 9.735], [13.275, 4.276, 12.427], [9.955, 4.055, 14.35], [5.486, 3.307, 10.555], [12.981, 2.991, 1.535], [2.925, 1.8, 6.147], [2.654, 12.286, 6.243], [3.198, 7.854, 13.934], [14.208, 1.929, 7.366], [2.341, 9.54, 11.657], [11.913, 10.942, 9.069], [2.436, 12.947, 12.602], [2.771, 0.781, 9.651], [3.921, 10.81, 6.937], [3.085, 1.928, 2.432]], "Se": [[1.511, 10.666, 9.93], [8.541, 11.846, 7.036], [6.1, 1.732, 3.78], [6.79, 7.244, 7.739], [5.526, 4.975, 14.181], [14.106, 11.346, 3.784], [0.37, 0.01, 0.273], [11.592, 13.435, 6.064], [9.139, 7.481, 7.867], [13.579, 10.782, 12.92], [11.599, 4.68, 9.277], [5.667, 0.058, 12.706], [2.993, 12.967, 2.425], [8.856, 2.208, 11.416], [8.187, 9.064, 4.31], [8.759, 6.734, 1.012], [13.74, 7.714, 10.721], [0.54, 4.209, 4.303], [2.645, 2.485, 12.965], [6.793, 14.323, 9.282], [2.176, 4.196, 9.338], [13.86, 13.917, 10.602], [2.65, 6.44, 12.307], [11.62, 13.777, 2.076], [10.454, 7.202, 11.955], [11.657, 9.331, 6.121], [8.62, 1.301, 6.748], [3.077, 9.552, 3.771], [3.136, 6.854, 6.377], [4.269, 5.278, 3.354], [8.243, 11.593, 11.899]]}}, "structure_relaxed_by_dft": {"cubic_cell_side_angstrom": 14.404, "positions_angstrom": {"Ge": [[1.796, 6.05, 5.958], [2.117, 11.601, 3.97], [9.476, 5.73, 9.163], [0.82, 1.869, 5.37], [9.44, 0.606, 2.402], [10.587, 12.41, 8.004], [3.729, 11.2, 12.241], [5.246, 3.919, 4.812], [9.557, 1.91, 13.571], [0.638, 12.168, 11.611], [12.098, 4.234, 14.172], [7.919, 8.628, 1.973], [12.536, 0.894, 0.673], [1.838, 2.149, 8.163], [12.358, 5.835, 11.06], [8.041, 2.524, 4.767], [9.212, 13.774, 5.707], [2.953, 9.635, 6.46], [1.437, 0.207, 2.302], [3.17, 4.569, 13.834], [6.79, 5.239, 7.151], [0.98, 7.613, 8.855], [14.185, 9.149, 5.017], [3.291, 2.6, 10.769], [6.962, 10.276, 13.451], [6.573, 1.415, 11.046], [2.127, 3.86, 2.78], [11.88, 12.529, 10.637], [5.346, 7.305, 14.364], [10.734, 8.42, 4.174], [11.028, 6.933, 1.763], [6.402, 12.788, 11.038]], "S": [[8.224, 13.623, 3.691], [11.488, 0.897, 13.107], [11.674, 11.811, 12.743], [0.728, 9.808, 6.935], [4.833, 4.209, 7.002], [7.451, 4.799, 4.914], [5.719, 8.163, 1.994], [1.526, 4.916, 0.947], [4.87, 11.348, 10.345], [0.16, 0.117, 4.141], [5.004, 11.192, 14.074], [11.034, 6.206, 3.881], [8.206, 0.752, 0.534], [11.498, 9.082, 2.165], [8.298, 10.512, 0.816], [8.798, 6.0, 11.248], [9.709, 2.644, 3.312], [12.665, 6.281, 0.442], [6.63, 8.179, 12.739], [0.722, 7.347, 4.234], [8.1, 4.086, 8.471], [0.07, 6.063, 7.516], [10.281, 13.801, 9.754], [13.1, 3.997, 12.223], [9.879, 4.016, 14.251], [5.414, 3.258, 10.564], [12.875, 2.947, 1.436], [2.906, 1.917, 6.17], [2.227, 12.714, 5.971], [3.166, 7.781, 14.113], [14.189, 1.743, 7.348], [2.284, 9.543, 11.775], [11.857, 10.905, 9.054], [2.447, 12.994, 12.647], [2.737, 0.729, 9.644], [3.67, 11.72, 7.027], [2.988, 1.838, 2.413]], "Se": [[1.489, 10.643, 10.008], [8.448, 11.942, 7.036], [5.907, 1.781, 4.045], [6.859, 7.544, 7.541], [5.495, 4.916, 14.302], [14.303, 10.94, 3.425], [0.191, 14.223, 0.312], [11.535, 13.393, 6.036], [9.251, 7.53, 7.629], [13.571, 10.679, 12.821], [11.643, 4.871, 9.003], [5.66, 14.377, 12.673], [2.985, 12.842, 2.143], [8.761, 2.264, 11.391], [8.43, 9.054, 4.26], [8.815, 6.706, 0.947], [13.936, 7.5, 10.915], [0.275, 3.898, 4.281], [2.674, 2.39, 13.044], [6.781, 14.281, 9.244], [2.0, 4.132, 9.475], [13.832, 13.881, 10.594], [2.606, 6.417, 12.465], [11.469, 13.867, 2.223], [10.546, 7.159, 11.908], [11.961, 9.189, 5.995], [8.73, 1.482, 6.758], [3.493, 9.73, 4.143], [3.701, 7.626, 7.282], [3.975, 5.259, 3.395], [8.23, 11.501, 11.846]]}}, "run_times": ["melt and quench on a learned NEP in LAMMPS, and an anneal on PET-MAD-S 1.6, 6 runs (100 atoms): 721 to 1,568 s each on 4 vCPUs (AMD EPYC, Intel Xeon).", "r²SCAN+rVV10 relaxation in VASP, 6 runs (100 atoms): 232 to 3,682 s each on 16 vCPUs (AMD EPYC, Intel Xeon).", "r²SCAN response to a field in VASP, 4 runs (100 atoms): 1,470 to 2,610 s each on 16 vCPUs (AMD EPYC).", "r²SCAN+rVV10 force constants in VASP, 4 runs (100 atoms): 786 to 1,224 s each on 16 vCPUs (AMD EPYC).", "r²SCAN+rVV10 elastic constants in VASP, 6 runs (100 atoms): 800 to 1,277 s each on 16 vCPUs (AMD EPYC, Intel Xeon).", "HSE06 levels in VASP, 4 runs (100 atoms): 157 to 218 s each on 16 vCPUs (AMD EPYC, Intel Xeon).", "r²SCAN optical spectrum in VASP, 4 runs (100 atoms): 610 to 908 s each on 16 vCPUs (AMD EPYC, Intel Xeon)."]}